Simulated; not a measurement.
{"formula": "Ba3Ni2P4", "space_group": "C2/m", "property": "electric field gradients and quadrupole couplings", "method": {"name": "r²SCAN", "program": "our DFT code", "known_error": "In our tests on 74 crystals, 83 quadrupole couplings of various elements lay typically 10% from the measured ones, and within 25% four times in five, though small ones can be far off."}, "notes": ["The gradients are for atoms at rest. Vzz is the tensor's principal value of largest size. A coupling is the size of eQVzz/h, for the isotope's tabulated quadrupole moment Q (Stone, IAEA, INDC(NDS)-0833, 2021). A site's number counts its element's sites in the structure's order.", "The gradient at Ni is less sure than the known error says. In our repeats of gradients over 0.3 × 10²¹ V/m² that passed our other checks, our DFT code's and VASP's sizes differed by over a quarter at 17 of 48 sites of Ni and 12 of 44 of Ir, against 4% of all others."], "caution": "Some of these results are doubtful; see the notes after them.", "values": {"sites": {"Ba1": {"Vzz_1e21_V_per_m2": -15.8, "asymmetry": 0.39, "Vzz_axis": "at 33° to its shortest bond (to P)", "isotope": "137Ba", "quadrupole_coupling_size_MHz": 90.3, "highest_NQR_line_MHz": 46.3}, "Ba2": {"Vzz_1e21_V_per_m2": 5.68, "asymmetry": 0.42, "Vzz_axis": "at 53° to its shortest bond (to P)", "isotope": "137Ba", "quadrupole_coupling_size_MHz": 32.4, "highest_NQR_line_MHz": 16.7}, "Ni": {"Vzz_1e21_V_per_m2": 3.89, "asymmetry": 0.44, "isotope": "61Ni", "quadrupole_coupling_size_MHz": 15.2, "highest_NQR_line_MHz": 7.86}, "P1": {"Vzz_1e21_V_per_m2": 4.39, "asymmetry": 0.99}, "P2": {"Vzz_1e21_V_per_m2": 7.37, "asymmetry": 0.19}}}, "structure": {"cell": {"a": 16.455, "b": 4.126, "c": 7.036, "beta": 115.52}, "sites": [["Ba", "2a", 0, 0, 0], ["Ba", "4i", 0.1492, 0, 0.5754], ["Ni", "4i", 0.3325, 0, 0.0452], ["P", "4i", 0.2061, 0, 0.1051], ["P", "4i", 0.4753, 0, 0.3259]], "relaxed_in": "r²SCAN", "starting_structure": "a calculated one from the Alexandria database"}, "ground_state": {"method": "r²SCAN", "program": "our DFT code", "energy_above_hull_meV_per_atom": 108, "magnetic_order": "none"}, "notes_on_the_results": {"notes": ["At Ni, P1 and P2, a coarser mesh of k-points may change the gradient by up to a quarter, or by 0.04 × 10²¹ V/m² where it is small.", "Where the asymmetry is near 1, Vzz's sign and axis say little."]}, "run_times": {"this_property": ["Our DFT code, r²SCAN single point with electric field gradients, 2 runs (9 atoms): 18 s (1,024 k-points) and 24 s (1,920 k-points) on 16 vCPUs (AMD EPYC)."]}}